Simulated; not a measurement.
{"property": "capture of carriers at a defect's level", "host": "α-Al₂O₃", "formula": "Al2O3", "space_group": "R-3c", "defect": "La on a site of Al next to Si on a site of Al", "symbol": "La_Al–Si_Al", "level": "(0/-1)", "method": "Every value is calculated by DFT, and not measured, in our plane-wave PAW DFT code. Each is under its method's name: the screened hybrid HSE06; DD-r²SCAN, which is r²SCAN with a share of 1/ε∞ = 0.322 of unscreened exact exchange; the middle-range hybrid HISS; or plain r²SCAN, whose gap is too narrow. The cell has 190 sites, on r²SCAN's lattice, with one mean-value k-point and smooth cutoffs centred on 510 eV (HSE06 and HISS) and 540 eV (DD-r²SCAN and r²SCAN). Each charge's start came from a search of many sites, shapes and spins in r²SCAN and HSE06, on an earlier build. HSE06 relaxed those starts. To find two states that a downhill path joins, one charge's structure is then given the other charge and relaxed. Each method relaxed both states at those spins, and followed each along the line through the minima, with closed shells kept unpolarised. Lower electronic states were searched for at both minima's structures, and not at the other points. The points take a looser SCF tolerance than the default, which moved a test's energy by under 0.2 meV. Where the carrier leaves its orbital on the defect, the difference of the two curves is extended as a straight line. Levels have Kumagai and Oba's correction (Phys. Rev. B 89, 195205), and count from that method's own band edges. The ions beyond the cell are added, as a second vibration that a point charge displaces, to the relaxation energies, Huang–Rhys factors, light, barriers and cross-sections. Cross-sections follow Alkauskas, Yan and Van de Walle (Phys. Rev. B 90, 075202), on each method's anharmonic curves. All take HSE06's electron–phonon coupling with the bands within 26 meV of the edge, uncorrected for the cell's charge, and a point charge's Sommerfeld factor at HSE06's harmonic mean mass. That analysis is by our own code. There is no spin–orbit coupling, dispersion term, vibrational entropy or narrowing of the gap by vibrations.", "lab_check": {"result": "This kind missed most of the marks that were set before it was compared with measurements. Only its levels passed. The figures are HSE06's, mostly for Si, Ge and GaN, and no gate oxide or silicon nitride was checked.", "levels": "Passed in HSE06 and DD-r²SCAN, and missed in the other two. 55 of 57 were found, and missed by 0.13 eV on average (10% of the gap), and by up to 0.67. DD-r²SCAN's missed by 0.13, HISS's by 0.18 and r²SCAN's by 0.28. Differences within a host missed by 0.14 eV, which is 90% of their mean size, though those over 0.2 eV had the right sign in 93% of pairs. The only three in oxides (Ga₂O₃ and ZnO) were all about 0.4 eV too shallow (34 to 71% of their depth). HSE06's gaps of GaN and AlN are 8% too narrow, and the other hybrids' 5 to 16% too wide. Oxides' gaps may be further off.", "relaxation_energies": "Missed. 20 were too large by 0.17 eV on average (53% of the measured mean), as an offset and not a factor, and the other hybrids' were larger still. In GaN about 0.07 eV of that comes from how the measured ones are defined. Changes within a host were good to 28%, and those over 0.1 eV had the right sign in 96% of pairs. Ten phonon energies were 37% too low, largely as they leave out the ions beyond the cell.", "light": "Missed. All 16 energies were too low, by 0.45 eV on average (17%; DD-r²SCAN's missed by 12% and HISS's by 11%) and by up to 1.3 in ZnO, though changes over 0.2 eV within a host all had the right sign. Ten widths in GaN were within 11% on average, but their order was unreliable.", "cross_sections": "Missed badly. 30 of 44 got a value. The 16 that release under three times their relaxation energy were off by a median factor of 10, and by up to 10⁵. The other 14 were off by a median factor of about 6,000, and by up to 10¹⁰ or more, nearly all too low, as were all 7 at attractive centres.", "barriers": "Missed. The cross-sections' own had a value for only 11, which missed by 0.02 eV on average, or as much as their size. Of the 16 classical barriers on the curves, 8 were under 0.1 eV, and the rest were 0.12 to 2.3 eV. So a high barrier or a small cross-section here doesn't show that the real capture is slow."}, "known_error": "A random sample, of 69 levels of 25 defects, was repeated in HSE06 in a cell about twice as large, at one k-point. In gaps over 2 eV the levels moved by 0.3% of the gap on average, the relaxation energies by 1.5% of their mean and the barriers by 5% of theirs. In narrower gaps those were 1.3%, 7% and 27%, the last mostly in a few cases. Cross-sections typically moved under twofold, but at worst by over 10⁵ (in Ge). By the later, fuller set of those repeats, about one in nine distances between the minima, and one in seven Huang–Rhys factors, moved by 10% or more. Searching 26 crossings in all coordinates changed their barriers by about 20% of their mean, and lowered 5 by over 0.1 eV. In a small cell, VASP's HSE06 repeated 172 sums of the two relaxation energies to 0.3% of their mean in the wider gaps, and to 0.5% in the narrower. In one more it ended in another electronic state, and was 55% higher. A barrier that rests on an extended curve is rough. Searching 61 defects again, with three times the random moves, found a lower state at 7 of their 183 stable charges (4%).", "definitions": "Q is the mass-weighted distance along the straight line from the higher charge's minimum (x = 0) to the lower's (x = 1). A charge's relaxation energy is its energy at the other's structure above its own minimum. Its phonon energy is from the cell's curvature along Q about that minimum, and its Huang–Rhys factor counts the phonons in its relaxation. A barrier on the curves is the least classical energy at which the two states meet, with the carrier at its band's edge. Tunnelling or a crossing off the line can make a real activation energy far lower, and a repulsive centre's field adds to it. Marcus's is (released − λ)²/4λ, for the mean relaxation energy λ, where the two are within twofold. A capture is inverted if it releases more than the final charge's relaxation energy. Light's energies are vertical ones, between the level and that band's edge. They're given where they lie in the gap and both charges keep the carrier on the defect, and don't show that it glows. A width is at half height, for a Gaussian. It takes one vibration along the line for all those in the cell, and so is narrower than they would give wherever soft and stiff ones both take part. A cross-section is for direct capture by many phonons alone, into one final structure, and is the coefficient over √(3kT/m), with the density-of-states mass. It leaves out capture through excited or hydrogen-like states, other vibrations, Auger capture and light, so a real one can be far larger. The carrier is taken to be in its band, though many oxides trap holes by themselves. A host's atom between the sites, with an empty site beside it, has sometimes just swung aside by about 1 Å, with its bonds whole. A small v is a vacancy.", "notes_with_values_in_HSE06_unless_they_name_another_method": ["Some of these results are doubtful; see the notes after them."], "band_gap_eV": {"HSE06": 8.11, "DD-r²SCAN": 10.15, "HISS": 9.45, "r²SCAN": 7.15}, "level_above_valence_band_eV": {"HSE06": 5.74, "DD-r²SCAN": 7.01, "HISS": 6.5, "r²SCAN": 5.1}, "distance_between_the_minima_u½Å": {"HSE06": 1.98, "DD-r²SCAN": 2.1, "HISS": 2.14, "r²SCAN": 1.92}, "longest_move_of_an_atom_Å": {"HSE06": 0.2, "DD-r²SCAN": 0.21, "HISS": 0.21, "r²SCAN": 0.19}, "part_of_each_relaxation_energy_from_ions_beyond_the_cell_eV": 0.39, "states": [{"charge": 0, "net_spin_μB": 1, "structure_in_HSE06": "One La lies 0.54 Å from a 6-fold site of Al, with 10 O at 2.07 to 3.01 Å. One Si lies between the sites, with 3 O at 1.64 to 1.67 Å. A 6-fold site of Al is empty, 2.78 Å from the La and 1.33 Å from the Si. Those two atoms are 3.50 Å apart.", "relaxation_energy_eV": {"HSE06": 1.9, "DD-r²SCAN": 2.05, "HISS": 2.07, "r²SCAN": 1.88}, "phonon_energy_meV": {"HSE06": 55, "DD-r²SCAN": 55, "HISS": 54, "r²SCAN": 56}, "Huang_Rhys_factor": {"HSE06": 31.0, "DD-r²SCAN": 34.0, "HISS": 35.0, "r²SCAN": 30.0}}, {"charge": -1, "net_spin_μB": 0, "structure_in_HSE06": "One La lies 0.51 Å from a 6-fold site of Al, with 10 O at 2.07 to 3.05 Å. One Si lies between the sites, with 3 O at 1.68 to 1.72 Å. A 6-fold site of Al is empty, 2.72 Å from the La and 1.47 Å from the Si. Those two atoms are 3.54 Å apart.", "relaxation_energy_eV": {"HSE06": 1.97, "DD-r²SCAN": 2.15, "HISS": 2.2, "r²SCAN": 1.9}, "phonon_energy_meV": {"HSE06": 62, "DD-r²SCAN": 61, "HISS": 61, "r²SCAN": 64}, "Huang_Rhys_factor": {"HSE06": 29.0, "DD-r²SCAN": 32.0, "HISS": 33.0, "r²SCAN": 27.0}}], "electron_capture": {"reaction": "La_Al–Si_Al(0) + e⁻ → La_Al–Si_Al(-1)", "centre": "neutral", "energy_released_eV": {"HSE06": 2.37, "DD-r²SCAN": 3.14, "HISS": 2.94, "r²SCAN": 2.05}, "barrier_on_the_curves_eV": {"HSE06": 0.02, "HISS": 0.07, "r²SCAN": 0.0}, "Marcus's_barrier_eV": {"HSE06": 0.02, "DD-r²SCAN": 0.13, "HISS": 0.08, "r²SCAN": 0.0}, "emitted_light_eV": {"HSE06": 0.4, "DD-r²SCAN": 0.98, "HISS": 0.75, "r²SCAN": 0.15}, "absorbed_light_that_frees_the_carrier_eV": {"HSE06": 4.27, "DD-r²SCAN": 5.19, "HISS": 5.02, "r²SCAN": 3.93}, "direct_multiphonon_cross_section_at_300_K_cm²": {"HSE06": 6.1e-14, "DD-r²SCAN": 7.1e-15, "HISS": 2.4e-14, "r²SCAN": 9e-14}, "its_range_among_the_hybrids_in_decades": 0.9, "in_HSE06": {"coupling_eV_per_u½Å": 0.17, "coupling_taken_at": "La_Al–Si_Al(-1)", "Sommerfeld_factor_at_300_K": 1.0, "coefficient_at_300_K_cm³_per_s": 1.1e-06, "cross_section_cm²": {"150 K": 8.2e-14, "450 K": 5.2e-14}, "its_activation_energy_near_300_K_eV": -0.01}}, "hole_capture": {"reaction": "La_Al–Si_Al(-1) + h⁺ → La_Al–Si_Al(0)", "centre": "attractive", "energy_released_eV": {"HSE06": 5.74, "DD-r²SCAN": 7.01, "HISS": 6.5, "r²SCAN": 5.1}, "barrier_rests_on_an_extended_curve_in": "HSE06", "barrier_on_the_curves_eV": {"HSE06": "over 2.5", "DD-r²SCAN": "over 2.5", "HISS": "over 2.5"}, "Marcus's_barrier_eV": {"HSE06": 1.87, "DD-r²SCAN": "over 2.5", "HISS": 2.23, "r²SCAN": 1.36}, "emitted_light_eV": {"HSE06": 3.84, "DD-r²SCAN": 4.96, "HISS": 4.43, "r²SCAN": 3.22}, "its_width_at_0_K_eV": {"HSE06": 0.83, "DD-r²SCAN": 0.85, "HISS": 0.85, "r²SCAN": 0.83}, "absorbed_light_that_frees_the_carrier_eV": {"HSE06": 7.71, "DD-r²SCAN": 9.17, "HISS": 8.7, "r²SCAN": 7.0}, "doubts_on_the_cross_section": "In HSE06 the capture releases over three times its relaxation energy, where one vibration gives far too little, and other routes usually take over. An attractive centre often captures much faster through its hydrogen-like states.", "direct_multiphonon_cross_section_at_300_K_cm²": {"HSE06": "under 1e-24", "DD-r²SCAN": "under 1e-24", "HISS": "under 1e-24", "r²SCAN": "under 1e-24"}, "in_HSE06": {"coupling_eV_per_u½Å": 0.022, "coupling_taken_at": "La_Al–Si_Al(0)", "Sommerfeld_factor_at_300_K": 15.0}}, "agreement_between_methods": {"the_level_lies": {"in the gap's upper half": "HSE06, DD-r²SCAN, HISS and r²SCAN"}, "the_lower_barrier_on_the_curves_is": {"the electron's": "HSE06, DD-r²SCAN, HISS and r²SCAN"}, "the_electron's_capture_is": {"inverted": "HSE06, DD-r²SCAN, HISS and r²SCAN"}, "the_hole's_capture_is": {"inverted": "HSE06, DD-r²SCAN, HISS and r²SCAN"}, "range_of_λ_among_the_hybrids_as_percent_of_its_mean": 10}, "atoms_in_HSE06": {"orbital_that_takes_the_carrier": "By Löwdin's projections at x = 0.5 and one k-point, which can make like atoms differ, it has 42% on Si1 (mostly p), 11% on Al1 (mostly p), 9% on O9 (mostly p), 8% on O10 (mostly p) and 8% on O11 (mostly p), and 2% on the half of the atoms that is furthest from the defect.", "columns": "atom | place at x = 0, in Å from the defect's middle | move to x = 1, in Å | moments at x = 0 and 1, in μB | Bader charges likewise", "nearest_atoms": ["La1 | 1.51 0.85 1.11 | -0.04 -0.02 -0.05 | 0.01 0.00 | 2.12 2.12", "Si1 | -0.76 -0.44 -1.22 | -0.01 0.01 -0.14 | 0.39 0.00 | 2.48 1.79", "O1 | 0.07 0.94 -0.88 | 0.00 0.01 -0.03 | 0.05 0.00 | -1.69 -1.69", "O2 | -2.36 -0.35 -0.77 | -0.01 0.01 0.00 | 0.05 0.00 | -1.73 -1.73", "O3 | -0.01 -1.86 -0.80 | 0.00 -0.01 0.00 | 0.05 0.00 | -1.73 -1.73", "O4 | 0.52 -0.92 1.52 | 0.00 -0.01 0.03 | 0.00 0.00 | -1.57 -1.57", "O5 | -1.47 0.91 1.53 | 0.01 0.00 0.01 | 0.00 0.00 | -1.70 -1.70", "O6 | 0.68 2.82 1.45 | 0.01 -0.01 0.01 | 0.00 0.00 | -1.64 -1.64", "O7 | 3.67 0.84 1.45 | -0.03 0.00 0.01 | 0.00 0.00 | -1.65 -1.65", "O8 | -1.66 -1.81 1.55 | 0.00 0.01 0.02 | 0.00 0.00 | -1.70 -1.70", "O9 | -1.69 -1.89 -2.94 | -0.09 -0.17 -0.06 | 0.10 0.00 | -1.71 -1.73", "O10 | 0.99 -0.51 -2.94 | 0.17 0.00 -0.05 | 0.09 0.00 | -1.71 -1.73", "O11 | -1.55 1.14 -2.96 | -0.07 0.16 -0.04 | 0.08 0.00 | -1.72 -1.73", "Al1 | -0.74 -0.42 -3.77 | 0.00 -0.01 0.10 | 0.09 0.00 | 2.57 2.53", "Al2 | -3.13 -1.80 -4.25 | 0.00 -0.02 0.00 | 0.01 0.00 | 2.59 2.59", "Al3 | 1.65 -1.79 -4.25 | 0.01 0.01 0.00 | 0.01 0.00 | 2.59 2.59", "Al4 | -0.75 2.34 -4.26 | -0.01 0.01 -0.01 | 0.01 0.00 | 2.59 2.59"]}, "curves_in_HSE06": {"columns": "x | Q in u½Å | the cell's energy in eV above its own minimum, of La_Al–Si_Al(0) | of La_Al–Si_Al(-1). Brackets mark a point that the curve leaves out, as one charge's electrons are changing their state there or before it, and a dash one that wasn't obtained.", "points": ["-1.43 | -2.84 | 2.546 | –", "-1.02 | -2.03 | 1.382 | (4.408)", "-0.66 | -1.30 | 0.589 | (3.457)", "-0.31 | -0.61 | 0.134 | 2.466", "0.00 | 0.00 | 0.000 | 1.572", "0.25 | 0.50 | 0.091 | 0.931", "0.50 | 0.99 | 0.369 | 0.430", "0.75 | 1.49 | 0.840 | 0.111", "1.00 | 1.98 | 1.508 | 0.000", "1.28 | 2.54 | 2.507 | 0.150", "1.56 | 3.10 | 3.752 | 0.609", "1.85 | 3.66 | 5.269 | 1.409", "2.14 | 4.25 | (7.089) | 2.610"]}, "host_crystal": {"primitive_cell_Å": ["-4.7596 0.0000 0.0000", "2.3798 -4.1219 0.0000", "-2.3798 1.3740 4.3321"], "supercell_matrix": [[-2, -3, -1], [0, 2, -1], [3, 0, -1]], "nearest_image_Å": 12.7, "means_over_directions_in_r²SCAN": {"optical_permittivity": 3.1, "static_permittivity": 10.1, "mean_longitudinal_optical_phonon_meV": 108}, "masses_of_one_band_and_valley_in_HSE06": {"electron": {"density_of_states": 0.38, "harmonic_mean": 0.38}, "hole": {"density_of_states": 2.1, "harmonic_mean": 0.9}}}, "notes_on_the_results": {"notes_with_values_in_HSE06_unless_they_name_another_method": ["This La_Al–Si_Al(0) lies 0.54 eV above the lowest that was found at that charge, and so is metastable. The level between the two charges' lowest states is at 6.28 eV from the valence band's edge.", "In La_Al–Si_Al(0), Si has left its site.", "La_Al–Si_Al(0) is never the lowest charge (a negative U), by at least 0.61 eV: +1 and -1 are equal at 6.89 eV from the valence band's edge.", "In La_Al–Si_Al(-1), Si has left its site."]}, "run_times": ["HSE06 relaxation and search for lower electronic states in our DFT code, 4 runs (190 atoms): 20 to 26 s each on one H100.", "HSE06 in our DFT code: both charges' relaxations, the points of both curves, and the searches for lower electronic states (190 atoms): 188 s on one H100.", "HSE06 relaxation of the perfect supercell, and band edges in the primitive cell, in our DFT code (190 atoms): 22 s on one H200.", "HSE06 electron–phonon couplings with the band edges in our DFT code (190 atoms): 103 s on one H100.", "DD-r²SCAN in our DFT code: both charges' relaxations, the points of both curves, and the searches for lower electronic states (190 atoms): 222 s on one H100.", "DD-r²SCAN relaxation of the perfect supercell, and band edges in the primitive cell, in our DFT code (190 atoms): 14 s on one H200.", "HISS in our DFT code: both charges' relaxations, the points of both curves, and the searches for lower electronic states (190 atoms): 251 s on one H100.", "HISS relaxation of the perfect supercell, and band edges in the primitive cell, in our DFT code (190 atoms): 28 s on one H200.", "r²SCAN in our DFT code: both charges' relaxations, the points of both curves, and the searches for lower electronic states (190 atoms): 1,142 s on 32 vCPUs (Intel Xeon Platinum 8175M).", "r²SCAN relaxation of the perfect supercell, and band edges in the primitive cell, in our DFT code (190 atoms): 12 s on 32 vCPUs (AMD EPYC)."]}